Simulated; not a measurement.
{"formula": "K2MnBr5", "space_group": "I4mm", "property": "effective masses", "method": {"name": "r²SCAN+U+rVV10 without spin–orbit coupling or phonons, as the bare bands' conductivity masses, averaged over each edge's carriers at 300 K", "program": "The DFT code and BoltzTraP2 26.3.1", "known_error": "We have no test on magnets, whose masses depend strongly on the functional and the U."}, "notes": ["A carrier's mass is the harmonic mean over directions.", "The distance to the next band is the least at one k-point, among the states within 0.1 eV of the edge.", "A density-of-states mass is that of one band with both spins which would hold as many carriers.", "The moments are held in their order, which a real crystal may have lost at 300 K. Another order, even of nearly the same energy, can halve or double a heavy mass.", "These masses can depend strongly on the U, and with the same U two codes differed by a quarter in one of our tests. Real carriers in such a crystal may hop as small polarons, which are left out.", "Coordinates of k are in the reciprocal axes of the conventional cell.", "The remaining notes are on the crystal's structure and ground state.", "In our tests on five chlorides and bromides, the gap in r²SCAN with a U was up to 1.5 eV too narrow.", "r²SCAN+U+rVV10 can choose the wrong magnetic order, or give one to a crystal that really has none."], "caution": "Some of these results are doubtful; see the notes after them.", "structure": {"cell": {"a": 7.636, "c": 9.046}, "sites": [["K", "4b", 0, 0.5, 0], ["Mn", "2a", 0, 0, 0.2132], ["Br", "2a", 0, 0, 0.9393], ["Br", "8c", 0.2271, 0.2271, 0.2557]], "relaxed_in": "r²SCAN+U+rVV10 (U = 1.7 eV on Mn)", "starting_structure": "a calculated one from the Alexandria database"}, "values": {"electron_mass_mₑ": 1.6, "electron_masses_by_direction_mₑ": {"in the ab plane": 1.1, "along c": 21}, "electron_density_of_states_mass_mₑ": 2.4, "effective_density_of_conduction_states_at_300_K_per_cm3": 9.1e+19, "conduction_bottom_at": "zone-boundary point k = (0.5, 0.5, 0.5)", "distance_to_the_next_conduction_band_of_its_spin_eV": 3.99, "distance_to_the_conduction_bottom_of_the_other_spin_eV": 2.72, "hole_mass_mₑ": 1.2, "hole_masses_by_direction_mₑ": {"in the ab plane": 1.1, "along c": 1.4}, "hole_density_of_states_mass_mₑ": 2.8, "effective_density_of_valence_states_at_300_K_per_cm3": 1.2e+20, "valence_top_at": "zone-boundary point k = (0.5, 0, 0.5)", "distance_to_the_next_valence_band_of_its_spin_eV": 0.05, "distance_to_the_valence_top_of_the_other_spin_eV": 0.3}, "ground_state": {"method": "r²SCAN+U+rVV10", "program": "dft", "energy_above_hull_meV_per_atom": 71, "magnetic_order": "ferromagnetic"}, "notes_on_the_results": {"notes": ["The gap of these bands, 0.52 eV, is well under HSE06's, 1.11, so their edges may be other states than the real ones, or have other shapes.", "The real crystal may be a metal, without these band edges."]}, "run_times": {"this_property": ["r²SCAN+U+rVV10 single point with band energies, 6 runs (8 atoms, 256 k-points, spin-polarised): from 22 s (bands at 27 k-points) to 63 s (bands at 320 k-points) on 16 vCPUs (Intel Xeon), summing to 4.3 min.", "BoltzTraP2, band interpolation and Boltzmann transport (8 atoms, 6 bands, 532 irreducible k-points): 12 s on 4 vCPUs (AMD EPYC).", "Together these used 70 vCPU-minutes."]}}